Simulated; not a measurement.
{"formula": "BiMg2RhO6", "space_group": "R3", "property": "relaxed structure and formation energy", "method": {"name": "r²SCAN", "program": "dft", "known_error": "On oxides and halides in our tests, it missed measured formation enthalpies by 0.07 eV per atom and volumes by 1% on average. Its competing phases and elements may have used one too. Put on one zero, their energies agreed within 0.13 meV per atom in nine of ten, but about one magnetic run in fifty ended in another state."}, "notes": ["A learned potential took the relaxation's first steps, and DFT finished it. No distortion of lower symmetry was looked for, except any that an order of spins or orbitals brings, so the crystal may be unstable against one.", "The values with spin–orbit coupling rest on a further run, with no atom moved. All the others leave it out. In our tests on four compounds of Pb, formation energies lay 0.12 eV per atom below measured enthalpies on average without the coupling, and 0.03 below with it.", "The hull is built from a list of measured and predicted phases of these elements, in the same method. Most of those were relaxed by a learned potential and then loosely by DFT, which in a few left the potential's cell as it was.", "In our tests the cohesive energies of 22 transition metals missed by 0.4 eV per atom on average, and a compound carries its elements' errors in proportion.", "Without spin–orbit coupling, which lowers free atoms of Tl, Pb, Bi and Po, the cohesive energy is too high.", "A label such as Mg1 counts that element's sites, in the structure's order.", "The formation energy is relative to rhombohedral Bi, hcp Mg, fcc Rh and O₂ molecules.", "Our list of phases has no other structure of this formula, so none was compared."], "caution": "Some of these results are doubtful; see the notes after them.", "structure": {"cell": {"a": 5.263, "c": 14.082}, "sites": [["Bi", "3a", 0, 0, 0], ["Mg", "3a", 0, 0, 0.207], ["Mg", "3a", 0, 0, 0.7147], ["Rh", "3a", 0, 0, 0.5099], ["O", "9b", 0.0085, 0.6958, 0.1076], ["O", "9b", 0.0519, 0.3679, 0.271]], "relaxed_in": "r²SCAN", "before_relaxation": {"source": "a calculated one from the Alexandria database", "space_group": "R3", "cell": {"a": 5.343, "c": 14.325}, "sites": [["Bi", "3a", 0, 0, 0], ["Mg", "3a", 0, 0, 0.2077], ["Mg", "3a", 0, 0, 0.7162], ["Rh", "3a", 0, 0, 0.5117], ["O", "9b", 0.0096, 0.6931, 0.1106], ["O", "9b", 0.0601, 0.3681, 0.2725]]}}, "values": {"formation_energy_eV_per_atom": -1.754, "energy_above_hull_meV_per_atom": 63, "cohesive_energy_eV_per_atom": 4.57, "band_gap_eV": 0.14, "gap_is_direct": false, "least_direct_gap_eV": 0.4, "density_g_per_cm3": 6.73, "volume_Å3_per_atom": 11.26, "magnetic_order": "none", "formation_energy_with_spin_orbit_eV_per_atom": -1.71, "band_gap_with_spin_orbit_eV": 0.14, "least_direct_gap_with_spin_orbit_eV": 0.36, "dimensions_of_bonding": 3, "is_polar": true, "nearest_neighbours_Å": {"Mg–O": 2.03, "Rh–O": 2.03, "Bi–O": 2.13}, "neighbours": {"Bi": "6 O (3 at 2.13 and 3 at 2.22 Å) [BiO₆ octahedron, angles 79 to 104°]", "Mg1": "6 O (3 at 2.03 and 3 at 2.14 Å) [MgO₆ octahedron, angles 82 to 102°]", "Mg2": "6 O (3 at 2.04 and 3 at 2.18 Å) [MgO₆ octahedron, angles 75 to 104°]", "Rh": "6 O (3 at 2.03 and 3 at 2.04 Å) [RhO₆ octahedron, angles 82 to 99°]", "O1": "2 Mg at 2.04 and 2.14 Å, 1 Rh at 2.04 Å and 1 Bi at 2.22 Å", "O2": "1 Rh at 2.03 Å, 2 Mg at 2.03 and 2.18 Å and 1 Bi at 2.13 Å"}, "shortest_distances_of_other_pairs_Å": {"Mg–Rh": 2.88, "Bi–Mg": 2.91, "Bi–Rh": 3.76, "Mg–Mg": 3.77}, "lowest_mixture_of_other_formulas": [{"formula": "Bi3Rh3O11", "space_group": "Pn-3", "share_of_atoms": 0.567, "formation_energy_eV_per_atom": -1.107, "structure_is_by_analogy": true}, {"formula": "MgO", "space_group": "Fm-3m", "share_of_atoms": 0.4, "formation_energy_eV_per_atom": -2.973, "structure_is_from": "the Materials Project"}, {"formula": "O2", "space_group": "C2/m", "share_of_atoms": 0.033, "formation_energy_eV_per_atom": -0.028, "structure_is_from": "the Materials Project"}], "energy_above_that_mixture_meV_per_atom": 63}, "notes_on_the_results": {"notes": ["With a gap as narrow as this crystal's, r²SCAN can put the wrong valley lowest, as it does in Ge.", "Through its 6 O, Bi shares a face with 1 Mg, edges with 3 Mg, and corners with 3 Mg and 6 Rh. Through its 6 O, Mg1 shares a face with 1 Bi, edges with 3 Rh, and corners with 3 Bi and 6 Mg (Mg–O–Mg 129 to 136°). Through its 6 O, Mg2 shares a face with 1 Rh, edges with 3 Bi, and corners with 6 Mg (Mg–O–Mg 129 to 136°) and 3 Rh. Through its 6 O, Rh shares a face with 1 Mg, edges with 3 Mg, and corners with 6 Bi and 3 Mg.", "No moments survive from a start with parallel spins.", "The band gap is indirect, from the zone-boundary point k = (0, 0.5, 1) to Γ. The least direct gap lies at a point near k = (0, 0, 0.1). Here k is in the reciprocal axes of the conventional cell.", "Spin–orbit coupling changes the gap by at most a third, and on average narrows the direct gaps by under a third of the least one, so the bands are taken not to be inverted by it.", "In r²SCAN, a gap as narrow as this crystal's is often half the real one, or less."]}, "run_times": {"relaxation_and_ground_state": ["The learned potential PET-MAD, first guess at the structure, which DFT may not use (10 atoms): 12 s on 4 vCPUs (AMD EPYC).", "r²SCAN single point, 6 runs (10 atoms): from 7 s (100 k-points, light settings) to 18 s (8×8×8 k-mesh) on 4 vCPUs (AMD EPYC), summing to 67 s.", "r²SCAN relaxation (10 atoms, 196 k-points, 6 steps): 7 s on 16 vCPUs (AMD EPYC).", "r²SCAN single point with band energies (10 atoms, 6×6×6 k-mesh, bands at 173 k-points): 9 s on 16 vCPUs (AMD EPYC).", "r²SCAN single point with band energies, 2 runs (10 atoms, 6×6×6 k-mesh): 11 s (bands at 10 k-points) and 11 s (bands at 7 k-points) on 4 vCPUs (AMD EPYC).", "r²SCAN+SOC single point with band energies, 2 runs (10 atoms, 100 k-points): 8 s (bands at 11 k-points) and 11 s (with a search for the band edges over many further k-points) on 16 vCPUs (AMD EPYC).", "Together these used 16 vCPU-minutes."]}}